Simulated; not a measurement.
{"formula": "LiAc2Pt4Si3", "space_group": "P-4m2", "property": "relaxed structure and formation energy", "method": {"name": "r²SCAN", "program": "our DFT code", "known_error": "On alloys and other crystals with few anions or none in our tests, it missed measured formation enthalpies by 0.05 eV per atom and volumes by 1.5% on average."}, "notes": ["A learned potential took the relaxation's first steps, and DFT finished it. No distortion of lower symmetry was looked for, except any that an order of spins or orbitals brings, so the crystal may be unstable against one.", "The values with spin–orbit coupling rest on a further run, with no atom moved. All the others leave it out. In our tests on six compounds, our DFT code and VASP differed by 0.01 eV per atom on average in the coupling's effect on the formation energy.", "The hull is built from a list of measured and predicted phases of these elements, in the same method. Most of those were relaxed by a learned potential and then loosely by DFT, which in a few left the potential's cell as it was.", "In our tests the cohesive energies of 22 transition metals missed by 0.4 eV per atom on average, and a compound carries its elements' errors in proportion.", "The states at the Fermi level are averaged over about 0.1 eV.", "A label such as Pt1 counts that element's sites, in the structure's order.", "The formation energy is relative to bcc Li, fcc Ac, fcc Pt and diamond Si.", "Our list of phases has no other structure of this formula, so none was compared.", "Actinium has no stable isotope, so this crystal is radioactive."], "values": {"formation_energy_eV_per_atom": -1.084, "energy_above_hull_meV_per_atom": 0, "cohesive_energy_eV_per_atom": 5.62, "band_gap_eV": 0.0, "states_at_fermi_level_per_eV_per_atom": 0.5, "unenhanced_sommerfeld_coefficient_mJ_per_K2_per_mol_of_atoms": 1.18, "density_g_per_cm3": 11.5, "volume_Å3_per_atom": 19.14, "magnetic_order": "none", "formation_energy_with_spin_orbit_eV_per_atom": -1.071, "band_gap_with_spin_orbit_eV": 0.0, "states_at_fermi_level_with_spin_orbit_per_eV_per_atom": 0.5, "dimensions_of_bonding": 3, "is_polar": false, "nearest_neighbours_Å": {"Pt–Si": 2.47, "Li–Pt": 2.54, "Ac–Pt": 3.29}, "neighbours": {"Li": "4 Pt at 2.54 Å, 4 Si at 3.08 Å and 4 Ac at 3.29 Å", "Ac": "8 Pt (4 at 3.29 and 4 at 3.38 Å), 2 Li at 3.29 Å and 6 Si (2 at 3.29 and 4 at 3.35 Å) [1 more Si at 3.83 Å]", "Pt1 and Pt2": "4 Si at 2.51 Å, 4 Pt at 3.08 Å and 4 Ac at 3.38 Å", "Pt3": "3 Si (1 at 2.47 and 2 at 2.54 Å), 2 Li at 2.54 Å and 4 Ac at 3.29 Å", "Si1": "4 Pt at 2.54 Å, 4 Li at 3.08 Å and 4 Ac at 3.29 Å", "Si2": "5 Pt (1 at 2.47 and 4 at 2.51 Å) and 4 Ac at 3.35 Å [1 more Ac at 3.83 Å]"}, "shortest_distances_of_other_pairs_Å": {"Si–Si": 3.97}, "lowest_mixture_of_other_formulas": [{"formula": "AcPt2Si", "space_group": "Cmcm", "share_of_atoms": 0.4, "formation_energy_eV_per_atom": -1.198, "structure_is_from": "our own calculations"}, {"formula": "AcPt2Si2", "space_group": "P4/nmm", "share_of_atoms": 0.25, "formation_energy_eV_per_atom": -1.108, "structure_is_by_analogy": true}, {"formula": "Li2PtSi", "space_group": "P4_2/mmc", "share_of_atoms": 0.2, "formation_energy_eV_per_atom": -0.719, "structure_is_from": "our own calculations"}, {"formula": "AcPtSi", "space_group": "I4_1md", "share_of_atoms": 0.15, "formation_energy_eV_per_atom": -1.179, "structure_is_by_analogy": true}], "energy_above_that_mixture_meV_per_atom": -8}, "structure": {"cell": {"a": 4.356, "c": 10.087}, "sites": [["Li", "1a", 0, 0, 0], ["Ac", "2g", 0, 0.5, 0.2441], ["Pt", "1c", 0.5, 0.5, 0.5], ["Pt", "1d", 0, 0, 0.5], ["Pt", "2g", 0, 0.5, 0.8695], ["Si", "1b", 0.5, 0.5, 0], ["Si", "2g", 0, 0.5, 0.6242]], "relaxed_in": "r²SCAN", "before_relaxation": {"source": "a calculated one from the Alexandria database", "space_group": "P-4m2", "cell": {"a": 4.381, "c": 10.074}, "sites": [["Li", "1a", 0, 0, 0], ["Ac", "2g", 0, 0.5, 0.2439], ["Pt", "1c", 0.5, 0.5, 0.5], ["Pt", "1d", 0, 0, 0.5], ["Pt", "2g", 0, 0.5, 0.8697], ["Si", "1b", 0.5, 0.5, 0], ["Si", "2g", 0, 0.5, 0.6242]]}}, "notes_on_the_results": {"notes": ["The relaxed crystal is itself among the listed phases, one from Alexandria.", "No lower state came from starting with parallel or opposed spins."]}, "run_times": {"relaxation_and_ground_state": ["The learned potential PET-MAD, first guess at the structure, which DFT may not use (10 atoms): 11 s on 4 vCPUs (AMD EPYC).", "Our DFT code, r²SCAN single point, 9 runs (10 atoms): from 22 s (192 k-points, light settings) to 97 s (192 k-points, spin-polarised, light settings) on 4 vCPUs, summing to 7.5 min.", "Our DFT code, r²SCAN single point, 3 runs (20 atoms, spin-polarised, light settings): from 29 s (98 k-points) to 76 s (128 k-points) on 16 vCPUs, summing to 2.6 min.", "Our DFT code, r²SCAN relaxation (10 atoms, 196 k-points, 6 steps): 3.5 min on 4 vCPUs (Intel Xeon).", "Our DFT code, r²SCAN single point with band energies (10 atoms, 256 k-points, bands at 126 k-points): 21 s on 16 vCPUs (Intel Xeon).", "Our DFT code, r²SCAN single point with density of states (10 atoms, 147 k-points, 1,176-point k-mesh for the density of states): 14 s on 16 vCPUs (Intel Xeon).", "Our DFT code, r²SCAN+SOC single point with density of states (10 atoms, 147 k-points, 1,176-point k-mesh for the density of states): 2.0 min on 16 vCPUs (Intel Xeon).", "Together these used 2.1 vCPU-hours."]}}